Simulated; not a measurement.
{"formula": "K2NaCrH6", "space_group": "Fm-3m", "property": "refractive index and optical absorption", "method": {"name": "r²SCAN by independent particles, moved to HSE06's gap, without excitons, local fields, phonons or spin–orbit coupling", "program": "dft", "known_error": "We have no test on magnets, and in our tests on 54 other crystals with direct gaps over 1.2 eV, it missed the refractive index measured below the gap by 3% on average."}, "notes": ["In a magnet one shift for all transitions is crude, and those within an ion's own shell, which colour many such crystals, are missing. Its magnetic order, with its orbitals, has less symmetry than the given structure, and so adds to any difference between polarisations. Domains, or warmth, would average that part out.", "HSE06 can open a false gap in a magnetic chalcogenide, pnictide or intermetallic compound of V, Cr, Fe, Co or Ni that is really a metal, or make a real gap far too wide: in one of our tests three times the measured one.", "The onsets share the error of HSE06's gap. In our tests on 44 magnetic insulators of 3d metals, HSE06 missed the measured gap, mostly an edge of absorption, by 0.7 eV on average, and was usually too wide.", "The remaining notes are on the crystal's structure and ground state.", "r²SCAN can choose the wrong magnetic order, or give one to a crystal that really has none."], "caution": "Some of these results are doubtful; see the notes after them.", "structure": {"cell": {"a": 8.108}, "sites": [["K", "8c", 0.25, 0.25, 0.25], ["Na", "4a", 0, 0, 0], ["Cr", "4b", 0.5, 0.5, 0.5], ["H", "24e", 0.2842, 0, 0]], "relaxed_in": "r²SCAN", "starting_structure": "a calculated one from the Alexandria database"}, "values": {"refractive_index_at_long_wavelengths": 1.69, "electronic_permittivity": 2.86, "refractive_index_at_589_nm": 1.72, "abbe_number": 31, "onset_of_direct_absorption_at_1_per_μm_eV": 5.55, "onset_above_band_gap_eV": 0.78, "onset_of_direct_absorption_at_10_per_μm_eV": 6.04, "direct_absorption_at_589_nm_per_μm": 0, "efficiency_of_an_ideal_solar_cell_0.5_μm_thick_by_direct_absorption_percent": 0.0}, "ground_state": {"method": "r²SCAN", "program": "dft", "energy_above_hull_meV_per_atom": 0, "magnetic_order": "antiferromagnetic"}, "notes_on_the_results": {"notes": ["Every transition is moved up by 1.71 eV, which makes the least direct gap 4.84 eV, as in HSE06. The band gap in HSE06 is 4.77 eV, and without phonons nothing is absorbed between the two.", "The transition across r²SCAN's least direct gap is forbidden or nearly so: its Kane energy 2|p|²/m is under 0.01 eV. The first transition at that point whose mean Kane energy is 1 eV or more lies 1.03 eV higher.", "Direct absorption that is under 1 per μm, but can still matter in a thick piece, begins at the least direct gap of 4.84 eV.", "The polarisations' onsets lie close together: their spread, from where one reaches 1 per μm to where all do, is 0.05 eV.", "Up to 12 eV, the mean ε₂, smoothed by 0.1 eV, has peaks of 7.1 at 6.7 eV, 3.9 at 7.7 eV, 4.1 at 9.1 eV and 3.2 at 10.7 eV.", "The order of its spins splits polarisations that the given structure makes alike, so the spread of the onsets is unsure, and the birefringence may owe something to that order.", "The remaining notes are on the crystal's structure and ground state.", "Without a U, the gap in r²SCAN of a compound with moments on an open d shell can be several times too narrow."]}, "run_times": {"this_property": ["HSE06 single point with band energies (20 atoms, 32 k-points, bands at 1 k-point, spin-polarised): 12 s on 16 vCPUs (AMD EPYC).", "r²SCAN single point with independent-particle optics (20 atoms, 216 k-points, 116 bands, k·p interpolation between the k-points, spin-polarised): 55 s on 16 vCPUs (Intel Xeon).", "r²SCAN single point with independent-particle optics (20 atoms, 216 k-points, 1 k-point for the optics, 42 empty bands, spin-polarised): 31 s on 16 vCPUs (Intel Xeon).", "Together these used 26 vCPU-minutes."]}}